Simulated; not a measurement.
{"formula": "Cu2(OH)3Cl", "space_group": "P2_1/m", "property": "infrared spectrum", "method": {"name": "r²SCAN+rVV10, from the harmonic vibrations at Γ and the Born charges, with those charges from Berry phases, and with the electronic permittivity in HSE06", "program": "dft", "known_error": "In our tests of r²SCAN on 200 measured infrared and Raman lines of 41 crystals, half of the frequencies were within 1.6% and nine in ten within 7%, soft ones worst, but no intensity was compared with a measurement; none of those tests was on a magnet."}, "notes": ["In our tests HSE06's electronic permittivity was 5% below the measured one in MnO, and 7 to 25% below PBEsol+U's in four oxides.", "By symmetry, the optical modes are 14Ag + 10Bg, seen in Raman spectra alone; and 12Au + 15Bu, seen in infrared spectra alone.", "Only a few kinds of bond are examined in naming a mode's motion, so it may also stretch others.", "The lines are at their harmonic, transverse frequencies. Stability away from Γ wasn't calculated. Intensities are areas, averaged over directions and for a mole of the formula as it's written. A relative one has the largest as 100, and is null where symmetry forbids the line. Brackets give the direction of the field that is absorbed. Only the main shares of the kinetic energy are given.", "Harmonic stretches of bonds to H lie several per cent above the real ones.", "The remaining notes are on the crystal's structure and ground state.", "A real form can lie above another if it is made at high pressure or temperature. DFT can also misrank two forms, as r²SCAN puts rutile above anatase, and hcp Co above bcc.", "Without a U, the gap in r²SCAN+rVV10 of a compound with moments on an open d shell can be several times too narrow.", "r²SCAN+rVV10 can choose the wrong magnetic order, or give one to a crystal that really has none."], "caution": "The crystal's structure or ground state is in some doubt; see the notes after the results.", "values": {"infrared_active_lines": 27, "strongest_line_cm-1": 3501, "its_intensity_km_per_mol": 2049, "total_intensity_km_per_mol": 5139, "highest_polar_longitudinal_frequency_cm-1": 3643, "lines": [{"frequency_cm-1": 90, "symmetry": "Bu (⊥ b)", "relative_intensity": 1, "raman_active": false, "kinetic_energy": "Cu 70%, Cl 23%"}, {"frequency_cm-1": 95, "symmetry": "Au (∥ b)", "relative_intensity": 1, "raman_active": false, "kinetic_energy": "Cu 75%, Cl 19%"}, {"frequency_cm-1": 96, "symmetry": "Ag", "relative_intensity": null, "raman_active": true, "kinetic_energy": "Cl 86%"}, {"frequency_cm-1": 114, "symmetry": "Bu (⊥ b)", "relative_intensity": 2, "raman_active": false, "kinetic_energy": "Cl 58%, Cu 33%"}, {"frequency_cm-1": 114, "symmetry": "Ag", "relative_intensity": null, "raman_active": true, "kinetic_energy": "Cu 87%"}, {"frequency_cm-1": 124, "symmetry": "Bg", "relative_intensity": null, "raman_active": true, "kinetic_energy": "Cl 98%"}, {"frequency_cm-1": 126, "symmetry": "Au (∥ b)", "relative_intensity": 1, "raman_active": false, "kinetic_energy": "Cu 55%, Cl 34%"}, {"frequency_cm-1": 137, "symmetry": "Au (∥ b)", "relative_intensity": 1, "raman_active": false, "kinetic_energy": "Cu 60%, Cl 22%, O 16%"}, {"frequency_cm-1": 162, "symmetry": "Bu (⊥ b)", "relative_intensity": 8, "raman_active": false, "kinetic_energy": "Cl 71%, Cu 28%"}, {"frequency_cm-1": 163, "symmetry": "Ag", "relative_intensity": null, "raman_active": true, "kinetic_energy": "Cl 94%"}, {"frequency_cm-1": 170, "symmetry": "Ag", "relative_intensity": null, "raman_active": true, "kinetic_energy": "Cu 72%, O 20%"}, {"frequency_cm-1": 181, "symmetry": "Au (∥ b)", "relative_intensity": 0, "raman_active": false, "kinetic_energy": "Cu 72%, O 20%"}, {"frequency_cm-1": 205, "symmetry": "Bu (⊥ b)", "relative_intensity": 0, "raman_active": false, "kinetic_energy": "Cu 78%, O 20%"}, {"frequency_cm-1": 219, "symmetry": "Bu (⊥ b)", "relative_intensity": 0, "raman_active": false, "kinetic_energy": "Cu 73%, O 16%"}, {"frequency_cm-1": 248, "symmetry": "Ag", "relative_intensity": null, "raman_active": true, "kinetic_energy": "O 76%", "motion": "shifts OH groups"}, {"frequency_cm-1": 253, "symmetry": "Bg", "relative_intensity": null, "raman_active": true, "kinetic_energy": "Cu 67%, O 31%"}, {"frequency_cm-1": 287, "symmetry": "Bg", "relative_intensity": null, "raman_active": true, "kinetic_energy": "O 75%, Cu 17%", "motion": "shifts OH groups"}, {"frequency_cm-1": 317, "symmetry": "Bu (⊥ b)", "relative_intensity": 0, "raman_active": false, "kinetic_energy": "O 65%, Cu 22%", "motion": "shifts OH groups"}, {"frequency_cm-1": 327, "symmetry": "Ag", "relative_intensity": null, "raman_active": true, "kinetic_energy": "O 93%", "motion": "shifts OH groups"}, {"frequency_cm-1": 343, "symmetry": "Au (∥ b)", "relative_intensity": 0, "raman_active": false, "kinetic_energy": "O 88%", "motion": "shifts OH groups"}, {"frequency_cm-1": 346, "symmetry": "Bg", "relative_intensity": null, "raman_active": true, "kinetic_energy": "O 91%", "motion": "shifts OH groups"}, {"frequency_cm-1": 412, "symmetry": "Ag", "relative_intensity": null, "raman_active": true, "kinetic_energy": "O 88%", "motion": "shifts OH groups"}, {"frequency_cm-1": 413, "symmetry": "Au (∥ b)", "relative_intensity": 0, "raman_active": false, "kinetic_energy": "O 70%, Cu 24%", "motion": "shifts OH groups"}, {"frequency_cm-1": 435, "symmetry": "Au (∥ b)", "relative_intensity": 8, "raman_active": false, "kinetic_energy": "O 64%, Cu 27%", "motion": "shifts OH groups"}, {"frequency_cm-1": 438, "symmetry": "Bu (⊥ b)", "relative_intensity": 2, "raman_active": false, "kinetic_energy": "O 81%", "motion": "shifts OH groups"}, {"frequency_cm-1": 448, "symmetry": "Ag", "relative_intensity": null, "raman_active": true, "kinetic_energy": "O 88%", "motion": "shifts OH groups"}, {"frequency_cm-1": 449, "symmetry": "Bu (⊥ b)", "relative_intensity": 7, "raman_active": false, "kinetic_energy": "O 78%, Cu 17%", "motion": "shifts OH groups"}, {"frequency_cm-1": 473, "symmetry": "Bg", "relative_intensity": null, "raman_active": true, "kinetic_energy": "O 89%", "motion": "shifts OH groups"}, {"frequency_cm-1": 477, "symmetry": "Bu (⊥ b)", "relative_intensity": 0, "raman_active": false, "kinetic_energy": "O 76%, Cu 17%", "motion": "shifts OH groups"}, {"frequency_cm-1": 495, "symmetry": "Ag", "relative_intensity": null, "raman_active": true, "kinetic_energy": "O 92%", "motion": "shifts OH groups"}, {"frequency_cm-1": 511, "symmetry": "Bu (⊥ b)", "relative_intensity": 3, "raman_active": false, "kinetic_energy": "O 66%, Cu 32%", "motion": "shifts OH groups"}, {"frequency_cm-1": 514, "symmetry": "Bg", "relative_intensity": null, "raman_active": true, "kinetic_energy": "O 85%", "motion": "shifts OH groups"}, {"frequency_cm-1": 534, "symmetry": "Au (∥ b)", "relative_intensity": 5, "raman_active": false, "kinetic_energy": "O 71%, Cu 22%", "motion": "shifts OH groups"}, {"frequency_cm-1": 720, "symmetry": "Ag", "relative_intensity": null, "raman_active": true, "kinetic_energy": "H 89%", "motion": "turns OH groups"}, {"frequency_cm-1": 742, "symmetry": "Bu (⊥ b)", "relative_intensity": 14, "raman_active": false, "kinetic_energy": "H 87%", "motion": "turns OH groups"}, {"frequency_cm-1": 813, "symmetry": "Bg", "relative_intensity": null, "raman_active": true, "kinetic_energy": "H 93%", "motion": "turns OH groups"}, {"frequency_cm-1": 822, "symmetry": "Au (∥ b)", "relative_intensity": 22, "raman_active": false, "kinetic_energy": "H 87%", "motion": "turns OH groups"}, {"frequency_cm-1": 837, "symmetry": "Au (∥ b)", "relative_intensity": 0, "raman_active": false, "kinetic_energy": "H 93%", "motion": "turns OH groups"}, {"frequency_cm-1": 838, "symmetry": "Bg", "relative_intensity": null, "raman_active": true, "kinetic_energy": "H 90%", "motion": "turns OH groups"}, {"frequency_cm-1": 877, "symmetry": "Ag", "relative_intensity": null, "raman_active": true, "kinetic_energy": "H 96%", "motion": "turns OH groups"}, {"frequency_cm-1": 895, "symmetry": "Bu (⊥ b)", "relative_intensity": 3, "raman_active": false, "kinetic_energy": "H 91%", "motion": "turns OH groups"}, {"frequency_cm-1": 907, "symmetry": "Au (∥ b)", "relative_intensity": 1, "raman_active": false, "kinetic_energy": "H 91%", "motion": "turns OH groups"}, {"frequency_cm-1": 920, "symmetry": "Bg", "relative_intensity": null, "raman_active": true, "kinetic_energy": "H 95%", "motion": "turns OH groups"}, {"frequency_cm-1": 927, "symmetry": "Bu (⊥ b)", "relative_intensity": 3, "raman_active": false, "kinetic_energy": "H 91%", "motion": "turns OH groups"}, {"frequency_cm-1": 936, "symmetry": "Ag", "relative_intensity": null, "raman_active": true, "kinetic_energy": "H 90%", "motion": "turns OH groups"}, {"frequency_cm-1": 3485, "symmetry": "Au (∥ b)", "relative_intensity": 17, "raman_active": false, "kinetic_energy": "H 94%", "motion": "stretches O–H"}, {"frequency_cm-1": 3486, "symmetry": "Bg", "relative_intensity": null, "raman_active": true, "kinetic_energy": "H 94%", "motion": "stretches O–H"}, {"frequency_cm-1": 3501, "symmetry": "Bu (⊥ b)", "relative_intensity": 100, "raman_active": false, "kinetic_energy": "H 94%", "motion": "stretches O–H"}, {"frequency_cm-1": 3506, "symmetry": "Ag", "relative_intensity": null, "raman_active": true, "kinetic_energy": "H 94%", "motion": "stretches O–H"}, {"frequency_cm-1": 3611, "symmetry": "Bu (⊥ b)", "relative_intensity": 49, "raman_active": false, "kinetic_energy": "H 94%", "motion": "stretches O–H"}, {"frequency_cm-1": 3614, "symmetry": "Ag", "relative_intensity": null, "raman_active": true, "kinetic_energy": "H 94%", "motion": "stretches O–H"}]}, "structure": {"cell": {"a": 5.606, "b": 6.053, "c": 5.674, "beta": 93.36}, "sites": [["Cu", "2a", 0, 0, 0], ["Cu", "2e", 0.5026, 0.25, 0.9866], ["O", "2e", 0.1241, 0.25, 0.1735], ["O", "4f", 0.3157, 0.5056, 0.8572], ["H", "2e", 0.0692, 0.25, 0.3329], ["H", "4f", 0.3001, 0.5314, 0.6868], ["Cl", "2e", 0.7897, 0.25, 0.6235]], "relaxed_in": "r²SCAN+rVV10", "starting_structure": "a measured one from the Crystallography Open Database"}, "ground_state": {"method": "r²SCAN+rVV10", "program": "dft", "energy_above_hull_meV_per_atom": 6, "magnetic_order": "antiferromagnetic"}, "notes_on_the_results": {"notes": ["The Born charges, as means over directions and each element's atoms, are 1.89 for Cu, −1.31 for O, 0.51 for H and −1.37 for Cl. A line's dipole needn't follow from the mean Born charges, since their principal values run from 1.39 to 2.52 for Cu, from −1.61 to −0.97 for O, from 0.19 to 1.17 for H and from −1.86 to −1.13 for Cl.", "The remaining notes are on the crystal's structure and ground state.", "The crystal lies 6 meV per atom above another structure of this formula, one from the Materials Project in space group P2_1/c."]}, "run_times": {"this_property": ["r²SCAN+rVV10 finite-difference Γ-point phonons with their ground state (36 atoms, 75 k-points, spin-polarised): 16 min on 16 vCPUs (AMD EPYC).", "r²SCAN+rVV10 single point with Berry-phase polarisation, 32 runs (36 atoms, 150 k-points, spin-polarised): 20 s to 3.1 min each on 16 vCPUs, summing to 52 min.", "HSE06 single point (36 atoms, 24 k-points, spin-polarised): 45 s on 16 vCPUs (AMD EPYC).", "HSE06 DFPT permittivity and Born charges with their ground state (36 atoms, 24 k-points, further k-points of its own for the field's response, spin-polarised): 7.5 min on 32 vCPUs (AMD EPYC).", "Together these used 22 vCPU-hours."]}}